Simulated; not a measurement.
{"material": "amorphous SiO₂/largely crystalline HfO₂ with an oxide layer of 75% Ta and 25% In", "family": "dipole layers between amorphous silica and largely crystalline hafnia", "design": {"dopant": "In", "codopant": "Ta", "share": 75}, "added_cations_1e14_per_cm2": {"In": 1.81, "Ta": 5.44}, "method": "Learned potentials made this structure. NEP89 quenched the two films, and PET-MAD relaxed them, and then, with every mass set to 25 u, melted the middle of the stack at 5000 K, held it at 3200 K for 4.5 ps, cooled it to 1400 K in 9 ps and then to 100 K, and relaxed it. r²SCAN at 500 eV (PAW, Γ point, dipole correction) then relaxed it for up to 12 steps, towards 0.12 eV/Å. Atoms tagged 0 stayed where the potentials put them, and those tagged 2 moved as one body. The undoped stacks' and crystalline oxides' values were calculated beforehand in the DFT code, with the same PAW files. A threshold shift is the vacuum step of a blank, which is the same stack with a layer of HfO₂, less this stack's.", "check_against_measurements": "This method missed its check: for six elements, differences between mean shifts were 0.32 V off, where 0.25 was allowed and predicting no change gives 0.44. That supports a large change's direction, and not its size. The other quantities are unchecked. No measured shift was compared for In.", "limits": "There is no silicon channel, gate metal or fixed charge, and the layer was put at the interface by hand. The potentials have no explicit long-range electrostatics. PET-MAD's energies favour large dipoles more than r²SCAN's do, so it probably exaggerates differences between layers. The slab's free faces can set its gap. The melt's height is fixed by an assumed volume for each oxide, which the added thickness mostly repeats.", "note": "This is one small glass. Its step scatters from glass to glass by 0.6 to 1.2 V, depending on the layer, so only the mean of many is a prediction. A state's shares are as the DFT code divides it among the atoms, and another division would give other shares.", "zero_of_the_shifts": "The blank only adds HfO₂ to HfO₂, which should shift nothing, yet its vacuum step lies 0.26 ± 0.05 V from that of the stack with no layer, for an unknown cause. So the zero of these shifts is unsure by about that much, and those from the blank were mostly more negative than the measured ones. This layer's mean shift is negative from the blank and positive from the stack with no layer, so the calculation doesn't show which way it moves a threshold.", "threshold_shift_of_all_cells_V": {"mean": -0.148, "standard_error": 0.063, "cells": 125, "mean_from_the_stack_with_no_layer": 0.108}, "r2SCAN": {"vacuum_step_hafnia_less_silica_eV": -0.821, "slab_gap_eV": 3.3, "highest_filled_state_shares": {"O": 0.95, "Si": 0.0, "Hf": 0.05, "Ta": 0.0, "In": 0.0}, "lowest_empty_state_shares": {"O": 0.47, "Si": 0.04, "Hf": 0.06, "Ta": 0.19, "In": 0.24}, "threshold_shift_V": -0.129, "largest_force_left_eV_per_angstrom": 0.096, "dopants": {"In": {"effective_coordination_number": 4.54, "oxygen_bond_angstrom": 2.105, "share_of_its_oxygens_on_Si": 0.56, "share_of_its_oxygens_on_Hf": 0.33}, "Ta": {"effective_coordination_number": 4.65, "oxygen_bond_angstrom": 1.916, "share_of_its_oxygens_on_Si": 0.27, "share_of_its_oxygens_on_Hf": 0.62}}, "Si_O_Si_bridges": 42, "oxygens_on_one_Si": 12, "O_O_bonds": 0}, "structure_from_the_learned_potentials": {"cell_angstrom": [10.5, 10.5, 29.0], "elements": "O O O O Si O O Si O O O Si O O Si O O Si O O O O O O O O O O Si O Si O Si O O Si O Si O O O O Si O Si O O Si O O Si Si Si O O Si O O O O O Si Si O Si Si O Si Si Si O O O O O O O O O O Hf Hf Hf Hf Hf O Hf O O Hf Hf O O O O O O O O Hf O O O Hf Hf O Hf O O Hf Hf O Hf O O Hf O O O O O O Hf O O Hf Hf Hf O O Hf Hf Hf O Hf O O O O O O O O O Ta O Ta O Ta O O O O O In O O Ta O In Ta O O O Ta O O O O O", "tags": "01000010101100001000110010110110011101110110101010101000111111100011011021212121222121112212122222112212122111122221211112211211211122221111122111111111111111111111111111", "positions_angstrom": [[1.927, 1.31, 7.436], [9.524, 8.731, 11.91], [3.949, 4.829, 5.665], [0.362, 1.265, 5.315], [1.901, 1.433, 5.803], [4.692, 8.739, 5.181], [8.062, 6.504, 12.036], [2.369, 4.428, 5.795], [0.179, 2.405, 13.703], [0.579, 6.617, 7.239], [2.786, 6.792, 11.616], [4.842, 3.889, 12.983], [9.398, 4.539, 7.016], [5.057, 4.369, 7.865], [8.849, 8.543, 5.86], [2.846, 0.21, 5.289], [1.37, 0.557, 12.244], [0.757, 1.27, 8.552], [10.086, 7.746, 5.139], [2.122, 8.178, 5.66], [6.627, 6.22, 15.963], [0.204, 6.39, 11.829], [7.41, 8.107, 5.228], [7.438, 3.297, 8.241], [5.198, 2.356, 9.322], [5.612, 6.641, 6.474], [4.19, 7.821, 9.241], [2.741, 9.225, 11.018], [5.364, 5.053, 6.435], [1.317, 3.835, 11.833], [3.98, 2.595, 10.342], [6.166, 9.104, 7.299], [8.04, 3.655, 6.764], [2.949, 3.776, 9.891], [0.476, 4.975, 9.381], [8.422, 8.239, 8.974], [9.86, 1.13, 7.748], [10.49, 0.957, 12.978], [3.162, 1.237, 10.5], [0.667, 2.49, 9.596], [2.357, 2.89, 5.241], [8.732, 9.741, 9.597], [9.365, 7.159, 11.403], [6.804, 4.389, 5.953], [1.338, 3.836, 10.187], [1.598, 4.3, 7.25], [5.089, 8.108, 11.56], [5.981, 8.136, 5.991], [6.924, 7.78, 9.344], [1.528, 5.65, 5.04], [5.632, 9.725, 11.349], [9.491, 1.085, 6.161], [6.046, 3.692, 8.946], [8.904, 10.156, 5.709], [3.611, 9.394, 7.487], [0.962, 7.053, 5.721], [4.743, 2.958, 11.717], [9.338, 0.844, 11.824], [9.386, 7.202, 9.778], [1.04, 0.015, 9.565], [6.27, 4.604, 10.219], [8.728, 9.968, 11.202], [3.611, 7.917, 10.748], [8.875, 8.168, 7.435], [4.966, 9.235, 8.378], [0.256, 5.11, 7.754], [5.076, 5.482, 12.768], [1.505, 6.769, 12.655], [3.306, 9.262, 5.887], [2.039, 0.148, 10.833], [5.308, 10.08, 9.755], [8.444, 2.309, 5.941], [2.523, 6.624, 23.898], [2.213, 8.037, 19.886], [2.519, 1.375, 23.901], [7.597, 0.304, 18.146], [6.021, 9.065, 23.957], [2.069, 6.343, 17.816], [4.268, 1.415, 21.946], [0.407, 4.527, 18.248], [9.522, 5.253, 22.426], [4.272, 2.668, 23.531], [0.772, 7.917, 23.528], [8.541, 0.758, 16.477], [7.77, 7.918, 23.528], [9.291, 7.246, 15.108], [0.824, 6.373, 19.67], [10.13, 10.453, 14.21], [7.77, 1.417, 21.946], [0.772, 2.667, 23.529], [0.767, 9.663, 19.752], [2.522, 9.065, 23.96], [4.404, 5.314, 18.54], [0.773, 4.139, 22.14], [0.767, 1.416, 21.945], [2.522, 3.816, 23.958], [9.52, 6.622, 23.899], [7.769, 6.667, 21.944], [7.578, 7.814, 18.018], [3.018, 7.714, 16.575], [6.02, 6.624, 23.898], [9.522, 3.813, 23.952], [10.184, 8.018, 19.363], [2.524, 0.003, 22.432], [5.43, 9.901, 14.579], [6.021, 1.375, 23.901], [6.021, 5.254, 22.427], [3.607, 5.928, 15.798], [9.478, 5.631, 20.306], [7.768, 6.691, 19.777], [4.114, 1.332, 19.64], [7.771, 9.39, 22.141], [6.021, 0.004, 22.431], [9.522, 9.062, 23.952], [6.022, 3.815, 23.955], [7.753, 1.236, 19.917], [4.269, 6.665, 21.941], [4.73, 1.138, 15.414], [4.285, 8.081, 18.032], [2.556, 0.208, 20.309], [6.363, 5.305, 20.189], [4.271, 4.138, 22.141], [4.271, 7.916, 23.528], [9.438, 0.088, 20.319], [2.844, 2.561, 18.21], [7.772, 2.668, 23.529], [5.947, 9.304, 18.5], [6.094, 4.226, 18.43], [4.271, 9.388, 22.142], [2.543, 5.482, 20.356], [2.961, 4.597, 17.23], [3.97, 6.944, 19.812], [9.523, 0.003, 22.429], [0.775, 9.39, 22.142], [2.522, 5.253, 22.428], [7.771, 4.14, 22.139], [5.908, 2.568, 19.462], [8.9, 2.834, 19.442], [4.901, 3.631, 16.744], [3.444, 3.496, 13.757], [9.968, 2.265, 16.774], [9.522, 1.371, 23.901], [0.77, 6.664, 21.944], [4.532, 0.21, 18.18], [7.595, 7.821, 16.038], [2.062, 0.753, 15.729], [0.002, 8.681, 14.924], [6.724, 8.287, 14.276], [1.605, 3.722, 13.776], [0.795, 0.347, 18.147], [7.97, 5.165, 18.144], [7.222, 0.997, 15.052], [6.297, 9.294, 16.444], [1.726, 3.553, 15.824], [5.218, 6.625, 14.472], [9.064, 9.394, 16.22], [1.228, 8.091, 13.553], [1.476, 1.726, 17.031], [7.419, 2.878, 16.961], [6.429, 6.462, 10.863], [5.955, 2.476, 15.625], [6.017, 3.435, 14.027], [5.91, 7.859, 19.975], [4.077, 8.432, 14.936], [9.276, 3.772, 17.95], [1.229, 8.562, 16.274], [4.981, 10.405, 12.658], [6.019, 0.124, 20.282], [7.188, 9.869, 11.647], [1.591, 5.594, 13.803]]}, "structure_after_r2SCAN": {"cell_angstrom": [10.5, 10.5, 29.0], "elements": "O O O O Si O O Si O O O Si O O Si O O Si O O O O O O O O O O Si O Si O Si O O Si O Si O O O O Si O Si O O Si O O Si Si Si O O Si O O O O O Si Si O Si Si O Si Si Si O O O O O O O O O O Hf Hf Hf Hf Hf O Hf O O Hf Hf O O O O O O O O Hf O O O Hf Hf O Hf O O Hf Hf O Hf O O Hf O O O O O O Hf O O Hf Hf Hf O O Hf Hf Hf O Hf O O O O O O O O O Ta O Ta O Ta O O O O O In O O Ta O In Ta O O O Ta O O O O O", "tags": "01000010101100001000110010110110011101110110101010101000111111100011011021212121222121112212122222112212122111122221211112211211211122221111122111111111111111111111111111", "positions_angstrom": [[1.927, 1.31, 7.436], [9.492, 8.766, 11.936], [3.949, 4.829, 5.665], [0.362, 1.265, 5.315], [1.901, 1.433, 5.803], [4.692, 8.739, 5.181], [8.087, 6.484, 12.0], [2.369, 4.428, 5.795], [0.218, 2.535, 13.56], [0.579, 6.617, 7.239], [2.826, 6.798, 11.54], [4.899, 3.962, 12.807], [9.398, 4.539, 7.016], [5.057, 4.369, 7.865], [8.849, 8.543, 5.86], [2.846, 0.21, 5.289], [1.4, 0.588, 12.202], [0.757, 1.27, 8.552], [10.086, 7.746, 5.139], [2.122, 8.178, 5.66], [6.672, 6.273, 15.714], [0.228, 6.442, 11.789], [7.41, 8.107, 5.228], [7.438, 3.297, 8.241], [5.216, 2.328, 9.252], [5.612, 6.641, 6.474], [4.238, 7.826, 9.212], [2.743, 9.229, 10.957], [5.364, 5.053, 6.435], [1.435, 3.921, 11.736], [3.969, 2.578, 10.228], [6.166, 9.104, 7.299], [8.04, 3.655, 6.764], [2.967, 3.762, 9.731], [0.473, 4.994, 9.368], [8.44, 8.267, 8.974], [9.86, 1.13, 7.748], [10.527, 1.069, 12.902], [3.144, 1.23, 10.39], [0.669, 2.503, 9.577], [2.357, 2.89, 5.241], [8.749, 9.768, 9.585], [9.373, 7.19, 11.4], [6.804, 4.389, 5.953], [1.38, 3.855, 10.109], [1.598, 4.3, 7.25], [5.108, 8.176, 11.526], [5.981, 8.136, 5.991], [6.95, 7.797, 9.352], [1.528, 5.65, 5.04], [5.646, 9.785, 11.285], [9.491, 1.085, 6.161], [6.05, 3.684, 8.934], [8.904, 10.156, 5.709], [3.611, 9.394, 7.487], [0.962, 7.053, 5.721], [4.691, 2.96, 11.612], [9.368, 0.893, 11.766], [9.422, 7.255, 9.778], [1.005, 0.008, 9.556], [6.28, 4.59, 10.207], [8.738, 10.014, 11.184], [3.647, 7.943, 10.712], [8.875, 8.168, 7.435], [4.966, 9.235, 8.378], [0.256, 5.11, 7.754], [5.127, 5.558, 12.57], [1.546, 6.828, 12.576], [3.306, 9.262, 5.887], [2.043, 0.149, 10.79], [5.312, 10.122, 9.704], [8.444, 2.309, 5.941], [2.595, 6.71, 23.604], [2.276, 8.124, 19.619], [2.591, 1.461, 23.607], [7.69, 0.402, 17.838], [6.092, 9.15, 23.663], [2.141, 6.433, 17.574], [4.34, 1.5, 21.653], [0.526, 4.589, 18.015], [9.593, 5.339, 22.133], [4.343, 2.754, 23.237], [0.844, 8.002, 23.234], [8.66, 0.838, 16.177], [7.842, 8.003, 23.234], [9.356, 7.306, 14.871], [0.894, 6.452, 19.405], [10.142, 10.624, 14.177], [7.842, 1.503, 21.652], [0.843, 2.752, 23.235], [0.83, 9.735, 19.485], [2.593, 9.151, 23.666], [4.508, 5.414, 18.289], [0.844, 4.224, 21.846], [0.839, 1.502, 21.651], [2.593, 3.902, 23.664], [9.592, 6.707, 23.605], [7.84, 6.753, 21.65], [7.633, 7.883, 17.756], [3.044, 7.815, 16.355], [6.091, 6.71, 23.605], [9.593, 3.898, 23.658], [10.233, 8.087, 19.095], [2.595, 0.089, 22.138], [5.456, 10.011, 14.424], [6.092, 1.461, 23.607], [6.093, 5.339, 22.134], [3.67, 6.029, 15.592], [9.552, 5.69, 20.018], [7.863, 6.776, 19.5], [4.185, 1.42, 19.368], [7.842, 9.476, 21.847], [6.093, 0.09, 22.137], [9.593, 9.147, 23.658], [6.093, 3.901, 23.661], [7.834, 1.319, 19.622], [4.341, 6.751, 21.648], [4.797, 1.257, 15.221], [4.339, 8.177, 17.775], [2.622, 0.294, 20.014], [6.46, 5.384, 19.906], [4.342, 4.224, 21.847], [4.342, 8.001, 23.235], [9.505, 0.166, 20.027], [2.931, 2.64, 17.991], [7.843, 2.754, 23.235], [6.014, 9.391, 18.25], [6.194, 4.319, 18.159], [4.343, 9.474, 21.848], [2.623, 5.554, 20.06], [3.05, 4.695, 17.044], [4.042, 7.04, 19.546], [9.594, 0.089, 22.135], [0.847, 9.475, 21.848], [2.593, 5.339, 22.134], [7.842, 4.226, 21.846], [5.994, 2.649, 19.161], [8.984, 2.925, 19.209], [4.984, 3.725, 16.496], [3.536, 3.661, 13.667], [10.064, 2.357, 16.549], [9.593, 1.457, 23.607], [0.842, 6.75, 21.65], [4.596, 0.29, 17.916], [7.634, 7.879, 15.78], [2.13, 0.863, 15.478], [0.029, 8.768, 14.753], [6.755, 8.376, 14.044], [1.682, 3.817, 13.672], [0.852, 0.415, 17.872], [8.064, 5.247, 17.866], [7.278, 1.051, 14.811], [6.338, 9.348, 16.212], [1.792, 3.637, 15.667], [5.239, 6.729, 14.273], [9.072, 9.428, 16.014], [1.311, 8.193, 13.41], [1.56, 1.813, 16.809], [7.537, 2.973, 16.675], [6.438, 6.46, 10.842], [6.053, 2.576, 15.389], [6.133, 3.51, 13.772], [5.982, 7.943, 19.714], [4.099, 8.54, 14.733], [9.379, 3.858, 17.72], [1.227, 8.64, 16.117], [4.952, 10.524, 12.521], [6.107, 0.206, 19.994], [7.194, 9.952, 11.607], [1.622, 5.682, 13.747]]}, "run_times": ["melt and quench of 2 cells with the learned potential PET-MAD, 64 runs (170 atoms): 2,376 to 5,275 s each on 4 vCPUs (AMD EPYC, Intel Xeon).", "r²SCAN relaxation, 128 runs (170 atoms): 103 to 959 s each on 16 vCPUs (AMD EPYC, Intel Xeon).", "HSE06 single point, 4 runs (170 atoms): 453 to 756 s each on 16 vCPUs (AMD EPYC, Intel Xeon)."]}